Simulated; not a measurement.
{"formula": "TiTaFeRu", "space_group": "F-43m", "property": "Bader charges", "method": {"name": "r²SCAN, with Bader's analysis of the density", "program": "our DFT code", "known_error": "In our tests on over 100 crystals, our DFT code's and VASP's mean charges of an element differed by 0.01 e in the median, and by about 0.3 e at most, in perchlorates, where our DFT code's match a calculation with all the electrons."}, "notes": ["A Bader charge is not an oxidation state: in a salt it's usually smaller, and in an alloy it also counts how the atoms share the space.", "Our own script averages the atoms' charges, and gives any maximum of the density on a bond between two like atoms of a non-metal or metalloid to those atoms.", "Electrons between the atoms, as in an electride, count as an atom's unless the density has a maximum there.", "The values leave out spin–orbit coupling.", "The remaining notes are on the crystal's structure and ground state.", "r²SCAN puts the magnetic metals Cr, Fe and Co too low in energy beside many of their compounds, so one that has been made can seem unstable, most of all where that element is among its competing phases.", "r²SCAN can give a metal moments that are too large, or that the real one lacks, and can choose the wrong order."], "values": {"mean_charges_e": {"Ti": 1.4, "Ta": 0.93, "Fe": -0.67, "Ru": -1.66}, "mean_basin_volumes_Å3": {"Ti": 9.4, "Ta": 14.5, "Fe": 14.3, "Ru": 20.0}}, "structure": {"cell": {"a": 6.155}, "sites": [["Ti", "4a", 0, 0, 0], ["Ta", "4b", 0.5, 0.5, 0.5], ["Fe", "4c", 0.25, 0.25, 0.25], ["Ru", "4d", 0.75, 0.75, 0.75]], "relaxed_in": "r²SCAN", "starting_structure": "a calculated one from the Alexandria database"}, "ground_state": {"method": "r²SCAN", "program": "our DFT code", "energy_above_hull_meV_per_atom": 82, "magnetic_order": "antiferromagnetic"}, "run_times": {"this_property": ["Our DFT code, r²SCAN single point with Bader charges (8 atoms, 2,048 k-points, spin-polarised): 1.8 min on 16 vCPUs (Intel Xeon)."]}}